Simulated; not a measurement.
{"formula": "Au5In3", "space_group": "Cmcm", "property": "relaxed structure and formation energy", "method": {"name": "r²SCAN", "program": "dft", "known_error": "On alloys and other crystals with few anions or none in our tests, it missed measured formation enthalpies by 0.05 eV per atom and volumes by 1.5% on average. Its competing phases and elements may have used any of our builds. Put on one zero, their energies agreed within 0.13 meV per atom in nine of ten, but about one magnetic run in fifty ended in another state."}, "notes": ["The values with spin–orbit coupling rest on a further run, with no atom moved. All the others leave it out.", "The hull is built from a list of measured and predicted phases of these elements, in the same method. Most of those were relaxed by a learned potential and then loosely by DFT, which in a few left the potential's cell as it was.", "In our tests the cohesive energies of 22 transition metals missed by 0.4 eV per atom on average, and a compound carries its elements' errors in proportion.", "The states at the Fermi level are averaged over about 0.1 eV.", "A label such as Au1 counts that element's sites, in the structure's order.", "The formation energy is relative to fcc Au and tetragonal In.", "Our list of phases has no other structure of this formula, so none was compared."], "values": {"formation_energy_eV_per_atom": -0.179, "energy_above_hull_meV_per_atom": 32, "cohesive_energy_eV_per_atom": 3.22, "band_gap_eV": 0.0, "states_at_fermi_level_per_eV_per_atom": 0.27, "unenhanced_sommerfeld_coefficient_mJ_per_K2_per_mol_of_atoms": 0.64, "density_g_per_cm3": 13.53, "volume_Å3_per_atom": 20.4, "magnetic_order": "none", "formation_energy_with_spin_orbit_eV_per_atom": -0.176, "band_gap_with_spin_orbit_eV": 0.0, "states_at_fermi_level_with_spin_orbit_per_eV_per_atom": 0.28, "dimensions_of_bonding": 3, "is_polar": false, "nearest_neighbours_Å": {"Au–In": 2.79}, "neighbours": {"Au1": "5 In (1 at 2.79 and 4 at 3.16 Å) and 6 Au (2 at 2.86, 2 at 2.87 and 2 at 2.94 Å)", "Au2": "5 In (2 at 2.84, 2 at 2.88 and 1 at 2.89 Å) and 4 Au (1 at 2.92, 1 at 2.94 and 2 at 2.97 Å)", "Au3": "4 In (1 at 2.84, 1 at 2.88 and 2 at 2.89 Å) and 5 Au at 2.86 to 3.14 Å", "In1": "7 Au at 2.79 to 2.89 Å [distorted pentagonal bipyramid]", "In2": "8 Au at 2.84 to 3.16 Å and 1 In at 3.19 Å"}, "lowest_mixture_of_other_formulas": [{"formula": "AuIn", "space_group": "Cmcm", "share_of_atoms": 0.536, "formation_energy_eV_per_atom": -0.28, "structure_is_from": "our own calculations"}, {"formula": "Au10In3", "space_group": "P6_3/m", "share_of_atoms": 0.464, "formation_energy_eV_per_atom": -0.131, "structure_is_from": "the Materials Project"}], "energy_above_that_mixture_meV_per_atom": 32}, "structure": {"cell": {"a": 8.154, "b": 7.56, "c": 10.591}, "sites": [["Au", "4c", 0, 0.0867, 0.25], ["Au", "8f", 0, 0.3097, 0.0222], ["Au", "8g", 0.1923, 0.4045, 0.25], ["In", "4c", 0, 0.7173, 0.25], ["In", "8e", 0.1957, 0, 0]], "relaxed_in": "r²SCAN", "before_relaxation": {"source": "a calculated one from the Alexandria database", "space_group": "Cmcm", "cell": {"a": 8.206, "b": 7.601, "c": 10.837}, "sites": [["Au", "4c", 0, 0.0853, 0.25], ["Au", "8f", 0, 0.3102, 0.0235], ["Au", "8g", 0.1932, 0.401, 0.25], ["In", "4c", 0, 0.7135, 0.25], ["In", "8e", 0.1961, 0, 0]]}}, "notes_on_the_results": {"notes": ["DFT reaches this structure both by itself and after a learned potential has taken the relaxation's first steps. No distortion of lower symmetry was looked for, except any that an order of spins or orbitals brings, so the crystal may be unstable against one.", "No lower state came from starting with parallel spins.", "Its electrons could fill whole bands, but these overlap the next by at least 1.79 eV."]}, "run_times": {"relaxation_and_ground_state": ["The learned potential PET-MAD, first guess at the structure, which DFT may not use (16 atoms): 14 s on 4 vCPUs (AMD EPYC).", "r²SCAN single point, 3 runs (16 atoms): from 32 s (100 k-points, light settings) to 39 s (32 k-points, spin-polarised) on 4 vCPUs (Intel Xeon), summing to 1.8 min.", "r²SCAN single point, 3 runs (16 atoms): from 6 s (100 k-points, spin-polarised, light settings) to 29 s (288 k-points) on 16 vCPUs, summing to 42 s.", "r²SCAN relaxation, 4 runs (16 atoms): from 17 s (48 k-points, 5 steps) to 46 s (144 k-points, 8 steps) on 16 vCPUs (Intel Xeon), summing to 1.9 min.", "r²SCAN single point with band energies (16 atoms, 144 k-points, bands at 145 k-points): 64 s on 16 vCPUs (Intel Xeon).", "r²SCAN single point with density of states (16 atoms, 64 k-points, 512-point k-mesh for the density of states): 14 s on 16 vCPUs (AMD EPYC).", "r²SCAN+SOC single point with density of states (16 atoms, 64 k-points, 512-point k-mesh for the density of states): 76 s on 16 vCPUs (Intel Xeon).", "Together these used 92 vCPU-minutes."]}}